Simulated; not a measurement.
{"material": "RhSn₂ on InAlP₂(110)", "family": "metallic compounds on III–V and II–VI semiconductors", "design": {"semiconductor": "InAlP2", "face": "(110)", "contact": "RhSn2"}, "name": "RhSn₂ on InAlP₂(110)", "semiconductor": "InAlP2", "semiconductor_face": "(110)", "contact": "RhSn2", "contact_structure": "relaxed from COD 1523795", "contact_space_group": "I4/mcm", "spin": "none, so any magnetic order is left out", "terminating_element": null, "segregated_element": null, "method": "Periodic cells of alternating semiconductor and contact, each with two interfaces and its own orientation of the contact, which takes the strain. The learned potential PET-MAD chose each cell's endings and arrangement. Our DFT code then relaxed all but the semiconductor's middle in r²SCAN (PAW, 480 eV). A barrier joins r²SCAN's Fermi level to the bulk's HSE06 band edges through the electrostatic potential in that middle, with spin–orbit coupling in the valence edge. It and the interface energy are means of the cell's two interfaces. The interface energy is against the bulk semiconductor and the strained contact, whose strain energy is the learned potential's, at the chemical potentials given, which are in the middle of any range that is left free, and against the pure element for any added atoms. That with no reservoir has each cell at the potentials that favour it least, of those that the two crystals allow with the difference between the two mixed elements held as given. A relaxation has settled once its forces are under 0.12 eV/Å and the next step promises under 0.03 eV, or once they are under 0.35 eV/Å and two steps have gained under 0.03 eV.", "check_against_measurements": {"summary": "This method failed its comparison with measurements on such contacts. Against 47 published barriers of cleanly laid contacts on III–V crystals, nearly all pure metals and two on an antimony-covered face, it was 0.30 eV off (root mean square), and 0.19 eV too low on average. The difference between two contacts on one crystal was 0.22 eV off, which is worse than the 0.17 eV of predicting none, though the difference between two semiconductors under one metal did beat that. These compounds, the ordered alloys and interface energies are unchecked. So these values are this method's, and aren't known to be a real contact's.", "properties": {}}, "notes": ["with one cell, the barrier is that of the arrangement found, and another search could give a different one", "every interface is clean and at 0 K; the search lets the outer 3 to 4 Å of each crystal mix, which for a reactive metal can take up most or all of the contact, as that may be only 11 Å thick", "the search is short and can miss the lowest arrangement, and the barriers have no image lowering or band bending", "the k-mesh is shifted to leave out the zone's centre, so states at a band's very edge aren't sampled; a negative barrier means that the Fermi level lies in the band, and its size is rough", "VASP supplied the band edges' small steps from the k-mesh to the true extrema, and the spin–orbit shift", "the two mixed elements' chemical potentials differ as the energies of formation of InP and AlP do, or as nearly as the contact allows", "InAlP₂ is an ordered crystal, which stands for the alloy with equal parts"], "electron_barrier_eV": 1.12, "hole_barrier_eV": 1.11, "hse06_band_gap_eV": 2.23, "interface_energy_J_per_m2": 0.91, "interface_energy_with_no_reservoir_J_per_m2": 0.99, "values_are": "means over the cells", "cells_without_a_result": 0, "barrier_standard_error_eV": 0.14, "barrier_standard_error_is": "from the 0.14 eV by which such a contact's cells usually scatter", "chemical_potentials_against_the_elements_eV": {"In": -0.36, "Al": -1.1, "P": -0.36, "Rh": -0.66, "Sn": -0.33}, "cells": [{"contact_face": "(100)", "contact_strains_percent": [-0.4, -6.4], "area_angstrom2": 68.5, "formula": "Al18In21P39Rh17Sn32", "electron_barrier_eV": 1.12, "hole_barrier_eV": 1.11, "interface_energy_J_per_m2": 0.91, "rough_electron_barriers_at_the_semiconductors_upper_and_lower_faces_from_the_field_in_its_middle_eV": [1.22, 1.03], "k_mesh": [6, 2, 1], "largest_force_eV_per_angstrom": 0.098, "relaxation_settled": true, "thickest_mixed_layer_angstrom": 0.0, "contact_atoms": 49, "contact_atoms_over_3.6_angstrom_from_the_semiconductors": 33, "structure_from_the_learned_potential": {"lattice_angstrom": [[0.0, 5.692, 0.0], [-12.035, 0.0, 0.0], [3.007, -0.272, 40.283]], "species": ["Sn", "Sn", "Sn", "Sn", "Sn", "Sn", "Sn", "Sn", "Rh", "Rh", "Rh", "Rh", "In", "In", "P", "P", "P", "In", "Al", "P", "P", "P", "Al", "Al", "In", "In", "In", "P", "P", "P", "Al", "P", "Al", "P", "Al", "P", "In", "In", "In", "P", "P", "P", "Al", "P", "Al", "P", "Al", "P", "In", "In", "In", "P", "P", "P", "Al", "P", "Al", "P", "Al", "P", "In", "In", "In", "P", "P", "P", "Al", "P", "Al", "P", "Al", "P", "P", "P", "P", "In", "In", "In", "Al", "P", "Al", "Al", "P", "P", "In", "P", "P", "P", "In", "In", "Rh", "Sn", "Sn", "Sn", "Sn", "Sn", "Sn", "Sn", "Sn", "Rh", "Rh", "Rh", "Rh", "Sn", "Sn", "Sn", "Sn", "Sn", "Sn", "Sn", "Sn", "Rh", "Rh", "Rh", "Rh", "Sn", "Sn", "Sn", "Sn", "Sn", "Sn", "Sn", "Sn", "Rh", "Rh", "Rh", "Rh"], "cartesian_positions_angstrom": [[-11.231, 5.146, -15.828], [-1.154, 2.326, -15.788], [-5.175, 5.322, -15.734], [-7.082, 2.462, -15.745], [-10.057, 2.217, -14.693], [-8.191, 5.277, -14.695], [-4.159, 2.305, -14.557], [-2.32, 5.142, -14.254], [-0.13, 0.862, -13.777], [-0.06, 3.685, -13.685], [-6.088, 3.988, -13.623], [-9.432, 0.56, -12.558], [-7.006, 1.835, -12.398], [-2.03, 2.457, -12.319], [-4.061, 4.407, -12.345], [-11.536, 5.189, -12.066], [-7.814, 4.499, -11.913], [-10.009, 3.104, -11.806], [-4.031, 5.61, -10.21], [-5.948, 1.313, -10.102], [-2.069, 1.291, -10.056], [-9.953, 1.261, -9.988], [-0.022, 5.801, -9.861], [-7.875, 5.679, -9.88], [-5.962, 2.825, -8.063], [-2.078, 2.84, -8.042], [-10.003, 2.884, -7.998], [-4.02, 4.443, -8.083], [-0.026, 4.357, -7.994], [-7.979, 4.355, -7.945], [-8.024, 0.0, -6.018], [-10.03, 1.294, -6.018], [-4.012, 0.0, -6.018], [-6.018, 1.294, -6.018], [-12.035, 0.0, -6.018], [-2.006, 1.294, -6.018], [-10.03, 2.846, -4.012], [-6.018, 2.846, -4.012], [-2.006, 2.846, -4.012], [-8.024, 4.398, -4.012], [-4.012, 4.398, -4.012], [-12.035, 4.398, -4.012], [-8.024, 0.0, -2.006], [-10.03, 1.294, -2.006], [-4.012, 0.0, -2.006], [-6.018, 1.294, -2.006], [-12.035, 0.0, -2.006], [-2.006, 1.294, -2.006], [-10.03, 2.846, 0.0], [-6.018, 2.846, 0.0], [-2.006, 2.846, 0.0], [-8.024, 4.398, 0.0], [-4.012, 4.398, 0.0], [-12.035, 4.398, 0.0], [-8.024, 0.0, 2.006], [-10.03, 1.294, 2.006], [-4.012, 0.0, 2.006], [-6.018, 1.294, 2.006], [-12.035, 0.0, 2.006], [-2.006, 1.294, 2.006], [-10.03, 2.846, 4.012], [-6.018, 2.846, 4.012], [-2.006, 2.846, 4.012], [-8.024, 4.398, 4.012], [-4.012, 4.398, 4.012], [-12.035, 4.398, 4.012], [-8.024, 0.0, 6.018], [-10.03, 1.294, 6.018], [-4.012, 0.0, 6.018], [-6.018, 1.294, 6.018], [-12.035, 0.0, 6.018], [-2.006, 1.294, 6.018], [-4.036, 4.384, 7.992], [-12.014, 4.401, 8.019], [-8.028, 4.409, 8.054], [-1.999, 2.883, 8.002], [-6.035, 2.829, 8.039], [-10.031, 2.816, 8.068], [-3.968, 5.684, 9.98], [-2.011, 1.31, 9.954], [-0.078, 5.659, 10.046], [-8.009, 5.712, 10.078], [-5.986, 1.31, 10.089], [-10.062, 1.234, 10.102], [-5.872, 3.082, 11.927], [-0.187, 4.242, 11.957], [-8.05, 4.375, 12.052], [-3.853, 4.653, 12.086], [-10.109, 2.893, 12.021], [-2.268, 2.573, 12.152], [-3.224, 0.574, 13.764], [-0.978, 5.061, 14.318], [-5.428, 1.851, 14.497], [-7.415, 5.021, 14.577], [-10.986, 1.96, 14.626], [-2.186, 2.092, 15.601], [-8.228, 2.056, 15.744], [-4.196, 4.912, 15.732], [-10.117, 4.954, 15.729], [-0.163, 3.542, 16.435], [-6.217, 3.521, 16.617], [-0.095, 0.712, 16.903], [-6.178, 0.705, 17.016], [-8.217, 4.955, 17.95], [-2.169, 4.963, 17.823], [-10.164, 2.176, 17.954], [-4.105, 2.146, 17.83], [-11.216, 4.977, 19.009], [-5.182, 4.954, 19.018], [-1.117, 2.128, 18.962], [-7.139, 2.159, 19.049], [-9.16, 0.691, 20.19], [-3.144, 0.711, 20.17], [-9.197, 3.55, 20.137], [-3.129, 3.554, 20.029], [-5.179, 2.13, 21.201], [-11.236, 2.143, 21.218], [-7.115, 4.944, 21.218], [-1.111, 4.961, 21.202], [-8.226, 2.088, 22.343], [-2.176, 2.212, 22.326], [-10.166, 4.953, 22.356], [-4.074, 4.933, 22.321], [-6.168, 3.502, 23.412], [-0.135, 3.579, 23.608], [-6.116, 0.672, 23.365], [-0.187, 0.728, 23.295]]}, "structure_relaxed_in_r2scan": {"lattice_angstrom": [[0.0, 5.692, 0.0], [-12.035, 0.0, 0.0], [2.992, -0.205, 40.243]], "species": ["Sn", "Sn", "Sn", "Sn", "Sn", "Sn", "Sn", "Sn", "Rh", "Rh", "Rh", "Rh", "In", "In", "P", "P", "P", "In", "Al", "P", "P", "P", "Al", "Al", "In", "In", "In", "P", "P", "P", "Al", "P", "Al", "P", "Al", "P", "In", "In", "In", "P", "P", "P", "Al", "P", "Al", "P", "Al", "P", "In", "In", "In", "P", "P", "P", "Al", "P", "Al", "P", "Al", "P", "In", "In", "In", "P", "P", "P", "Al", "P", "Al", "P", "Al", "P", "P", "P", "P", "In", "In", "In", "Al", "P", "Al", "Al", "P", "P", "In", "P", "P", "P", "In", "In", "Rh", "Sn", "Sn", "Sn", "Sn", "Sn", "Sn", "Sn", "Sn", "Rh", "Rh", "Rh", "Rh", "Sn", "Sn", "Sn", "Sn", "Sn", "Sn", "Sn", "Sn", "Rh", "Rh", "Rh", "Rh", "Sn", "Sn", "Sn", "Sn", "Sn", "Sn", "Sn", "Sn", "Rh", "Rh", "Rh", "Rh"], "cartesian_positions_angstrom": [[-11.235, 5.13, -15.836], [-1.137, 2.275, -15.781], [-5.18, 5.224, -15.76], [-7.045, 2.44, -15.734], [-10.054, 2.198, -14.674], [-8.17, 5.269, -14.679], [-4.161, 2.25, -14.481], [-2.291, 5.135, -14.309], [-0.105, 0.829, -13.786], [-0.061, 3.657, -13.681], [-6.093, 4.005, -13.608], [-9.407, 0.577, -12.586], [-7.004, 1.837, -12.416], [-2.014, 2.422, -12.338], [-4.042, 4.504, -12.4], [-11.527, 5.157, -12.056], [-7.844, 4.474, -11.908], [-10.034, 3.08, -11.779], [-4.025, 5.629, -10.21], [-5.968, 1.308, -10.099], [-2.067, 1.297, -10.05], [-9.966, 1.26, -9.954], [-0.028, 5.794, -9.871], [-7.896, 5.679, -9.891], [-5.966, 2.828, -8.062], [-2.08, 2.845, -8.036], [-10.015, 2.89, -7.989], [-4.025, 4.444, -8.087], [-0.036, 4.366, -7.992], [-7.984, 4.358, -7.951], [-8.024, 0.0, -6.018], [-10.03, 1.294, -6.018], [-4.012, 0.0, -6.018], [-6.018, 1.294, -6.018], [-12.035, 0.0, -6.018], [-2.006, 1.294, -6.018], [-10.03, 2.846, -4.012], [-6.018, 2.846, -4.012], [-2.006, 2.846, -4.012], [-8.024, 4.398, -4.012], [-4.012, 4.398, -4.012], [-12.035, 4.398, -4.012], [-8.024, 0.0, -2.006], [-10.03, 1.294, -2.006], [-4.012, 0.0, -2.006], [-6.018, 1.294, -2.006], [-12.035, 0.0, -2.006], [-2.006, 1.294, -2.006], [-10.03, 2.846, 0.0], [-6.018, 2.846, 0.0], [-2.006, 2.846, 0.0], [-8.024, 4.398, 0.0], [-4.012, 4.398, 0.0], [-12.035, 4.398, 0.0], [-8.024, 0.0, 2.006], [-10.03, 1.294, 2.006], [-4.012, 0.0, 2.006], [-6.018, 1.294, 2.006], [-12.035, 0.0, 2.006], [-2.006, 1.294, 2.006], [-10.03, 2.846, 4.012], [-6.018, 2.846, 4.012], [-2.006, 2.846, 4.012], [-8.024, 4.398, 4.012], [-4.012, 4.398, 4.012], [-12.035, 4.398, 4.012], [-8.024, 0.0, 6.018], [-10.03, 1.294, 6.018], [-4.012, 0.0, 6.018], [-6.018, 1.294, 6.018], [-12.035, 0.0, 6.018], [-2.006, 1.294, 6.018], [-4.025, 4.383, 7.992], [-12.009, 4.401, 8.027], [-8.032, 4.406, 8.053], [-1.99, 2.883, 7.997], [-6.031, 2.84, 8.032], [-10.027, 2.815, 8.068], [-3.968, 5.691, 9.976], [-2.001, 1.316, 9.954], [-0.067, 5.67, 10.054], [-8.001, 5.709, 10.072], [-5.98, 1.302, 10.064], [-10.05, 1.244, 10.107], [-5.854, 3.013, 11.928], [-0.183, 4.286, 12.004], [-8.018, 4.33, 12.024], [-3.871, 4.633, 12.069], [-10.125, 2.889, 12.03], [-2.242, 2.597, 12.146], [-3.242, 0.563, 13.71], [-1.032, 5.046, 14.385], [-5.364, 1.889, 14.548], [-7.494, 5.028, 14.564], [-10.949, 1.952, 14.647], [-2.187, 2.103, 15.573], [-8.254, 2.066, 15.774], [-4.175, 4.923, 15.725], [-10.105, 4.931, 15.756], [-0.149, 3.517, 16.469], [-6.219, 3.53, 16.535], [-0.089, 0.69, 16.897], [-6.206, 0.689, 17.006], [-8.207, 4.912, 17.942], [-2.19, 4.953, 17.797], [-10.175, 2.187, 17.961], [-4.104, 2.138, 17.79], [-11.225, 4.978, 19.017], [-5.187, 4.97, 19.025], [-1.125, 2.1, 18.973], [-7.136, 2.148, 19.058], [-9.156, 0.688, 20.17], [-3.152, 0.696, 20.189], [-9.196, 3.557, 20.114], [-3.137, 3.542, 19.972], [-5.188, 2.141, 21.166], [-11.251, 2.143, 21.181], [-7.106, 4.928, 21.209], [-1.104, 4.936, 21.156], [-8.249, 2.08, 22.327], [-2.193, 2.214, 22.319], [-10.172, 4.956, 22.331], [-4.084, 4.901, 22.312], [-6.203, 3.51, 23.454], [-0.128, 3.573, 23.606], [-6.087, 0.69, 23.358], [-0.215, 0.717, 23.279]]}}], "notes_on_the_results": {"notes": ["the search could add or remove atoms at the chemical potentials given, as if from a reservoir, and the interface energy includes what that gained; had the two crystals been their only source, with pure elements left over or the alloy's proportions shifted, the same cells would give 0.99 J/m², or less if those elements reacted in turn"]}, "run_times": ["structure search with the learned potential PET-MAD (127 atoms): 762 s on 16 vCPUs (AMD EPYC).", "r²SCAN relaxation in our DFT code (127 atoms): 93 s on 16 vCPUs (AMD EPYC).", "r²SCAN single point in our DFT code (127 atoms): 525 s on 16 vCPUs (AMD EPYC)."]}